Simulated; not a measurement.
{"series": "Knocking atoms off TiN(111), with a full layer of NH in the places of the next N, along the normal", "what_changes": "the kicked atoms", "about": "These values are gathered from the members' own records, and the series may have further members that aren't given here. A pair of members is compared in the methods that have both. The methods disagree on it if two put it in opposite orders, each by more than any stated margin, and it's otherwise too close to tell if one is within that margin. Signs are counted likewise. A percentage is null where the mean size is within the margin. Agreement between methods doesn't show that they're right.", "quantities": [{"quantity": "the frozen removal energy, in eV", "methods_and_checks": ["In VASP, on few k-points. The energy to take the kicked atoms far away with every atom frozen, theirs and the slab's, as single points on the r²SCAN structure. The slab and the free atoms are each neutral, and each the lowest that a few starting spins led to. The other methods start from r²SCAN's electronic states, and only rVV10 has long-range dispersion. Nothing relaxes, so it's more than a desorption energy. It can't be measured."], "members": [{"member": "NH from atom 88, with 3 bonds to Ti", "r²SCAN": 6.18, "r²SCAN+rVV10": 6.35, "PBEsol": 6.59, "RPBE": 5.5}, {"member": "Ti from atom 72, with 6 bonds to N", "r²SCAN": 11.77, "r²SCAN+rVV10": 12.12, "PBEsol": 13.19, "RPBE": 11.04}], "agreement": {"margin": 0.1, "all methods": {"on_each_member's_sign": {"agree": 2, "disagree": 0}, "on_each_pair's_order": {"agree": 1, "disagree": 0}}, "r²SCAN+rVV10 against r²SCAN": {"on_each_member's_sign": {"agree": 2, "disagree": 0}, "on_each_pair's_order": {"agree": 1, "disagree": 0}, "mean_difference": 0.26, "mean_absolute_difference_as_percent_of_the_mean_size": 2.9, "mean_absolute_difference_in_changes_between_members_as_percent_of_their_mean_size": 3.2}, "PBEsol against r²SCAN": {"on_each_member's_sign": {"agree": 2, "disagree": 0}, "on_each_pair's_order": {"agree": 1, "disagree": 0}, "mean_difference": 0.915, "mean_absolute_difference_as_percent_of_the_mean_size": 10.2, "mean_absolute_difference_in_changes_between_members_as_percent_of_their_mean_size": 18.1}, "RPBE against r²SCAN": {"on_each_member's_sign": {"agree": 2, "disagree": 0}, "on_each_pair's_order": {"agree": 1, "disagree": 0}, "mean_difference": -0.705, "mean_absolute_difference_as_percent_of_the_mean_size": 7.9, "mean_absolute_difference_in_changes_between_members_as_percent_of_their_mean_size": 0.9}}}]}